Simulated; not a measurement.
{"formula": "Sr2CoN2", "space_group": "I4/mmm", "property": "Bader charges", "method": {"name": "r²SCAN, with Bader's analysis of the density", "program": "our DFT code", "known_error": "In our tests on over 100 crystals, our DFT code's and VASP's mean charges of an element differed by 0.01 e in the median, and by about 0.3 e at most, in perchlorates, where our DFT code's match a calculation with all the electrons."}, "notes": ["A Bader charge is not an oxidation state: in a salt it's usually smaller, and in an alloy it also counts how the atoms share the space.", "Our own script averages the atoms' charges, and gives any maximum of the density on a bond between two like atoms of a non-metal or metalloid to those atoms.", "The remaining notes are on the crystal's structure and ground state.", "r²SCAN can choose the wrong magnetic order, or give one to a crystal that really has none."], "caution": "The crystal's structure or ground state is in some doubt; see the notes after the results.", "values": {"mean_charges_e": {"Sr": 1.46, "Co": 0.4, "N": -1.66}, "mean_basin_volumes_Å3": {"Sr": 18.2, "Co": 19.9, "N": 18.2}}, "structure": {"cell": {"a": 3.829, "c": 12.648}, "sites": [["Sr", "4e", 0, 0, 0.3484], ["Co", "2a", 0, 0, 0], ["N", "4e", 0, 0, 0.1402]], "relaxed_in": "r²SCAN", "starting_structure": "a calculated one from the Materials Project"}, "ground_state": {"method": "r²SCAN", "program": "our DFT code", "energy_above_hull_meV_per_atom": 0, "magnetic_order": "antiferromagnetic"}, "notes_on_the_results": {"notes": ["The remaining notes are on the crystal's structure and ground state.", "Without a U, the gap in r²SCAN of a compound with moments on an open d shell can be several times too narrow."]}, "run_times": {"this_property": ["Our DFT code, r²SCAN single point with Bader charges (10 atoms, 225 k-points, spin-polarised): 12 s on 16 vCPUs (AMD EPYC)."]}}